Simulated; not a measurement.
{"formula": "Sc5Si3", "space_group": "I4/mcm", "property": "magnetic ordering temperature, exchange couplings and magnons", "method": {"name": "r²SCAN linear response, with a classical Monte Carlo", "program": "The DFT code and UppASD 6.0.2"}, "notes": ["The spins are turned slightly, with all the electrons free to relax, and the energy is mapped on E = −Σ J e·e over pairs of unit vectors, so a positive J favours parallel spins.", "The model leaves out anisotropy, which can hold a collinear order against a small gain.", "The Curie–Weiss temperature is much rougher than an ordering temperature, and can have the wrong sign where couplings compete.", "A coupling's neighbours are the number of such pairs that an atom of its first site has, on average.", "An element's sites are numbered as they come in the structure."], "caution": "Some of these results are doubtful; see the notes after them.", "structure": {"cell": {"a": 7.074, "c": 12.517}, "sites": [["Sc", "4c", 0, 0, 0], ["Sc", "16l", 0.167, 0.667, 0.146], ["Si", "4a", 0, 0, 0.25], ["Si", "8h", 0.3719, 0.8719, 0]], "relaxed_in": "r²SCAN", "starting_structure": "a calculated one from the Alexandria database"}, "values": {"curie_temperature_K": null, "mean_field_temperature_K": null, "curie_weiss_temperature_K": 54, "model_keeps_the_order": false, "magnon_bandwidth_meV": null, "mean_spins_with_what_they_induce_μB": {"Sc1": 0.18, "Sc2": 0.23}, "chief_couplings": [{"pair": "Sc2–Sc2", "distance_Å": 3.09, "neighbours": 1, "J_meV": 4.87}, {"pair": "Sc2–Sc2", "distance_Å": 3.34, "neighbours": 1, "J_meV": 0.48}, {"pair": "Sc2–Sc2", "distance_Å": 3.51, "neighbours": 2, "J_meV": 1.52}, {"pair": "Sc2–Sc2", "distance_Å": 3.66, "neighbours": 1, "J_meV": -1.56}, {"pair": "Sc2–Sc2", "distance_Å": 3.73, "neighbours": 4, "J_meV": 0.54}, {"pair": "Sc2–Sc2", "distance_Å": 4.95, "neighbours": 1, "J_meV": 0.72}, {"pair": "Sc2–Sc2", "distance_Å": 5.38, "neighbours": 2, "J_meV": 1.33}, {"pair": "Sc1–Sc2", "distance_Å": 3.21, "neighbours": 8, "J_meV": 1.4}]}, "ground_state": {"method": "r²SCAN", "program": "dft", "energy_above_hull_meV_per_atom": 66, "magnetic_order": "ferromagnetic"}, "notes_on_the_results": {"notes": ["No d or f shell in it has a moment of over 0.25 μB, so the model takes the atoms with the largest moments for its spins. Such moments needn't act as rigid spins, so its temperatures may be far off.", "In this calculation it is a metal.", "All of one atom's couplings add up to: Sc1 +13.5, Sc2 +14.3 meV. The model fades them out between 12 and 24 Å, and each sum is of the faded ones, though the chief couplings are given whole.", "Cooled in UppASD, the model ends in a spiral or canted state, 0.38 meV per spin below this order. That gain is 5.1% of the cooled state's energy. In that state the Sc1–Sc2 pairs at 3.21 Å that are parallel in this order have a mean cosine of +0.59, and the Sc2–Sc2 pairs at 3.66 Å that are parallel in this order have a mean cosine of −0.31.", "In a classical Monte Carlo (UppASD) the cooled state orders at 42 K, against 64 K in mean field. Since that state isn't the collinear order that was calculated, neither of its temperatures is given as a value. Couplings from small turns may not hold so far from the calculated order, so they suggest only that turning some spins would lower it. Moments this small change their size as they turn, which the model leaves out, so the temperatures may be wrong by a factor of two or more.", "The response is on a k-mesh of 343 points, with a smearing of 0.1 eV.", "A metal's distant couplings converge slowly. In our test on 142 metals of up to 16 atoms, by the force theorem, a k-mesh 1.5 times as fine, with the couplings faded out by 36 Å, changed the mean-field temperature by a median 1%. It changed those stiffnesses and magnon speeds that we would give as values by a median 3%, and one in ten by over 14%, and it reversed the order's stability against small turns in 9 of the metals.", "The remaining notes are on the crystal's structure and ground state.", "The crystal lies 66 meV per atom above another structure of this formula, one from the Materials Project in space group P6_3/mcm.", "DFT often gives a metal weak moments that the real one lacks, so this one's may not be real."]}, "run_times": {"this_property": ["r²SCAN single point (16 atoms, 75 k-points, spin-polarised, light settings): 16 s on 4 vCPUs (AMD EPYC).", "r²SCAN single point with exchange couplings (16 atoms, 7×7×7 k-mesh, spin-polarised): 26 min on 16 vCPUs (Intel Xeon).", "UppASD, classical Heisenberg Monte Carlo temperature scan with the model's ground state (10 spins and 9,290 couplings per cell, supercells of some thousands of spins): 8.6 min on 4 vCPUs (AMD EPYC).", "Together these used 7.6 vCPU-hours."]}}